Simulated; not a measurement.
{"formula": "CuHfTiS4", "space_group": "Imma", "property": "magnetic ground state among collinear orders", "method": {"name": "r²SCAN", "program": "dft", "known_error": "On metals with no moment on V to Ni or in an f shell in our tests, it told rightly whether a magnet has a net moment or is an antiferromagnet in 4 of 7, gave moments to 7 of 18 that have no magnetic order, and made weak magnets' moments several times too large. Its competing phases and elements may have used any of our builds. Put on one zero, their energies agreed within 0.13 meV per atom in nine of ten, but about one magnetic run in fifty ended in another state."}, "notes": ["The moments are spins alone, and a site's is that within a sphere whose radius is about 0.4 of its atom's shortest bond.", "The values with spin–orbit coupling rest on a further run, with no atom moved and the spins started along c. All the others leave it out.", "Without a U, r²SCAN can turn an insulating sulfide or selenide with moments into a metal, as r²SCAN did GaV₄S₈ in our tests, though most such metals had no gap in HSE06 either.", "r²SCAN can give a metal moments that are too large, or that the real one lacks, and can choose the wrong order."], "caution": "Some of these results are doubtful; see the notes after them.", "structure": {"cell": {"a": 7.123, "b": 7.288, "c": 10.187}, "sites": [["Cu", "4e", 0, 0.25, 0.6318], ["Hf", "4a", 0, 0, 0], ["Ti", "4c", 0.25, 0.25, 0.25], ["S", "8h", 0, 0.0125, 0.2489], ["S", "8i", 0.2479, 0.25, 0.0055]], "relaxed_in": "r²SCAN", "starting_structure": "a calculated one from the Alexandria database"}, "values": {"magnetic_order": "ferrimagnetic", "kind_of_order_is_decided_in_this_method": false, "net_moment_μB_per_formula_unit": 0.07, "magnetisation_T": 0.006, "site_moments_μB": {"Hf": [0.03, -0.05], "Ti": [0.61, -0.54]}, "spin_polarisation_at_fermi_level_percent": -2, "with_spin_orbit": {"sizes_of_spin_moments_μB": {"Ti": 0.56}, "net_spin_moment_μB_per_formula_unit": 0.06}, "without_it_on_the_same_k_points": {"sizes_of_spin_moments_μB": {"Ti": 0.56}, "net_spin_moment_μB_per_formula_unit": 0.06}, "list_of_orders": [{"order": "parallel spins", "energy_meV_per_magnetic_atom": 0}, {"order": "the ground state's order (spins opposed in none of the Ti–Ti pairs at 3.56 Å and half at 6.26 Å)", "energy_meV_per_magnetic_atom": 0.3}, {"order": "spins opposed in all of the Ti–Ti pairs at 3.56 Å and half at 6.26 Å", "energy_meV_per_magnetic_atom": 12.8}, {"order": "spins opposed in none of the Ti–Ti pairs at 3.56 Å and all at 6.26 Å", "energy_meV_per_magnetic_atom": 13.6}]}, "ground_state": {"method": "r²SCAN", "program": "dft", "energy_above_hull_meV_per_atom": 7}, "notes_on_the_results": {"notes": ["By their coarse meshes of k-points, the list's energies can be several meV off.", "The polarisation is averaged over about 0.1 eV, and is negative since it favours the minority spin.", "The magnetic order is undecided, since the lowest states are too close to rank with confidence. One of them has a net moment of 0.8 μB per formula unit, and the values are for another. Spins are parallel out to 3.56 Å, and opposed in half of the Ti–Ti pairs at 6.26 Å and in none at 7.12 Å.", "This is the lowest state found from ten collinear starts. The list's distances and energies, per Ti, are from rougher runs with fewer k-points, on the structure relaxed from parallel spins. With the two compared states relaxed and with the full k-points, this state lies 1.6 meV per Ti below parallel spins. The list leaves out further states, from +13.9 up.", "In its magnetic order, a distortion shifts atoms by up to 0.04 Å, which is averaged out in the structure that is given."]}}